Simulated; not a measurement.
{"reaction": "SeH(vinyl) → SeH + vinyl", "what": "Loss of vinyl from hydrido(vinyl)selenium as a radical, in the gas", "ligands": {"vinyl": "vinyl"}, "about": "Each species is calculated as one uncharged molecule in vacuum, in its lowest form found, whatever its form in a real solid, liquid or vapour. Molecules are chosen to fill series, and some have never been made.", "series": ["Loss of vinyl from MH(vinyl) as a radical, in the gas", "Loss of X from SeHX as a radical, in the gas", "Loss of vinyl from Se(vinyl)Z as a radical, in the gas"], "method": {"program": "The DFT code, in Gaussian basis sets, with all electrons and scalar relativity (X2C).", "structures": "Shapes, conformers and spins were searched with the learned potential OrbMol-v2. The lowest few of each spin were then relaxed in PBE0-D3(BJ), which also gave the harmonic vibrations. That used x2c-TZVPPall on C and H, and the energies' basis on other atoms.", "energies": "Single points on those structures, each with a search for lower electronic states, in x2c-TZVPPall (quadruple zeta from K on) with added diffuse functions, and with no counterpoise correction. Open shells are unrestricted, and so is a singlet where that lowers it. Each species has the spin that is lowest in ωB97M-V, which is the main method. ωB97M(2) is a double hybrid.", "CCSD(T)": "On restricted Hartree–Fock orbitals, in x2c-TZVPPall, plus MP2's change on going to x2c-QZVPPall with added diffuse functions. Hf to Hg instead have cc-pwCVTZ-PP and cc-pwCVQZ-PP, with core potentials. The valence is correlated, with any shells just under it, and the rest is frozen. It isn't extrapolated to a complete basis.", "thermal_terms": "An ideal gas at 1 bar, of rigid rotors with PBE0-D3(BJ)'s unscaled harmonic vibrations. The entropy of modes under about 100 cm⁻¹ is damped by Grimme's formula. Only one conformer counts, so entropies and free energies of floppy molecules are rough. All the methods share these terms, and the spin–orbit shift.", "charges_and_bond_orders": "Intrinsic charges and spin populations come from the DFT code's own form of intrinsic atomic orbitals, and bond orders are Wiberg–Mayer indices in similar orbitals.", "spin_orbit_coupling": "Only degenerate radicals' first-order lowering is counted, from their PBE0 orbitals, or for a free atom from the DFT code's built-in PBE atom."}, "check_against_measurements": "This reaction counts as unchecked, as the check had too few cases like it. On 36 measured main-group bond enthalpies (nearly all to H, halogens or alkyls, and none of them to Ga or In), ωB97M-V is off by a mean of 10 kJ/mol (3.1%), and passes the marks that were set beforehand.", "check_of_the_search": "Of 139 random reactions that were searched again, with 2.5 times the effort and other random starts, 0 of 263 species and 2 of 32 saddles came out over 4 kJ/mol lower. The largest fall in a barrier was 41 kJ/mol (13%). The reaction enthalpies moved by a mean of 0.1 kJ/mol (0.04%). That leaves out 1 whose repeat hadn't ended.", "products_less_reactants": {"enthalpy_at_298_K_kJ_per_mol": {"ωB97M-V": 301.6, "PBE0-D3(BJ)": 305.7, "r²SCAN-D4": 293.0, "ωB97M(2)": 311.7, "CCSD(T)": 304.9}, "agreement": "The 5 values agree on its sign. They span 19 kJ/mol, or 6% of ωB97M-V's.", "its_parts_kJ_per_mol": {"ωB97M-V electronic energy": 326.6, "spin–orbit shift": -10.6, "PBE0-D3(BJ) zero-point energy": -20.1, "heating to 298 K": 5.6}, "PBE0-D3(BJ)_entropy_at_298_K_J_per_mol_K": 153, "ωB97M-V_Gibbs_energy_at_1_bar_kJ_per_mol": {"298 K": 256, "500 K": 225, "700 K": 194}, "D3(BJ)_dispersion's_part_of_PBE0's_value_kJ_per_mol": 6.3}, "the_broken_bond_in_PBE0-D3(BJ)": {"ligand": "vinyl", "distances_Å": {"Se–C": 1.889}, "bond_order": 1.07, "relaxed_force_constant_N_per_m": 295, "ligand's_intrinsic_charge_e": -0.13, "ligand's_Bader_charge_e": -0.16, "electronic_energy_to_part_the_unrelaxed_fragments_kJ_per_mol": 343, "their_relaxation_afterwards_kJ_per_mol": {"the rest": 0, "the ligand": -13}}, "ceilings_on_the_rate": {"method": "A rough ceiling, as no path was searched: the equilibrium constant, times the rate at which the two products would rejoin if every collision of hard spheres 5 Å across did so, and at most kT/h. A barrier to rejoining, a change of spin or the need to line up makes the real rate lower, perhaps by powers of ten. It's the forward rate alone, in the high-pressure limit, so a small molecule at a reactor's pressure can be far slower, and a surface far faster. The rates aren't checked against measurements, and an error of 10 kJ/mol changes one 8-fold at 300 °C. The methods share their entropies, whose error can be tenfold too, and isn't in the spread.", "200 °C": {"log10_of_the_rate_per_s": {"ωB97M-V": -15.4, "PBE0-D3(BJ)": -15.8, "r²SCAN-D4": -14.4, "ωB97M(2)": -16.5, "CCSD(T)": -15.7}, "spread_across_methods_in_powers_of_ten": 2.1, "in_ωB97M-V": {"set_by": "the products' parting", "ΔH_kJ_per_mol": 302, "log10_of_the_prefactor_of_exp(−ΔH/RT)_per_s": 18.0}}, "300 °C": {"log10_of_the_rate_per_s": {"ωB97M-V": -9.6, "PBE0-D3(BJ)": -10.0, "r²SCAN-D4": -8.8, "ωB97M(2)": -10.5, "CCSD(T)": -9.9}, "spread_across_methods_in_powers_of_ten": 1.7, "in_ωB97M-V": {"set_by": "the products' parting", "ΔH_kJ_per_mol": 302, "log10_of_the_prefactor_of_exp(−ΔH/RT)_per_s": 18.0}}, "400 °C": {"log10_of_the_rate_per_s": {"ωB97M-V": -5.5, "PBE0-D3(BJ)": -5.8, "r²SCAN-D4": -4.9, "ωB97M(2)": -6.3, "CCSD(T)": -5.8}, "spread_across_methods_in_powers_of_ten": 1.5, "in_ωB97M-V": {"set_by": "the products' parting", "ΔH_kJ_per_mol": 302, "log10_of_the_prefactor_of_exp(−ΔH/RT)_per_s": 17.9}}}, "species": [{"species": "SeH(vinyl)", "name": "hydrido(vinyl)selenium", "formula": "C2H4Se", "spin": "singlet", "starts_relaxed": {"by the learned potential": 32, "by DFT, until clearly higher": 4}, "in_PBE0-D3(BJ)": {"bonds_to_the_centre": [{"ligand": "H", "count": 1, "distances_Å": {"Se–H": 1.466}, "bond_order": 0.98, "relaxed_force_constant_N_per_m": 345, "ligand's_intrinsic_charge_e": 0.07}, {"ligand": "vinyl", "count": 1, "distances_Å": {"Se–C": 1.889}, "bond_order": 1.07, "relaxed_force_constant_N_per_m": 295, "ligand's_intrinsic_charge_e": -0.13}], "angles_degrees": {"C–Se–H": [95]}, "centre's_charge_e": {"intrinsic": 0.06, "Bader": 0.26}, "dipole_moment_D": 0.67, "highest_filled_level_eV": -6.4, "orbital_gap_eV": 6.08, "zero_point_energy_kJ_per_mol": 130.8, "entropy_at_298_K_J_per_mol_K": 286, "strongest_harmonic_infrared_bands_[cm⁻¹,km/mol]": [[574, 21], [912, 41], [992, 18], [1041, 18], [1667, 46]], "atoms_Å": "Se 0.000 0.000 0.000; H -1.261 0.082 -0.743; C -1.470 2.209 1.159; C -0.382 1.454 1.145; H -1.562 3.017 1.875; H -2.295 2.055 0.474; H 0.431 1.627 1.841"}}, {"species": "SeH", "name": "selenium monohydride", "formula": "HSe", "spin": "doublet", "⟨S²⟩_in_ωB97M-V": 0.753, "starts_relaxed": {"by the learned potential": 8, "by DFT, until clearly higher": 1}, "in_PBE0-D3(BJ)": {"bonds_to_the_centre": [{"ligand": "H", "count": 1, "distances_Å": {"Se–H": 1.468}, "bond_order": 0.99, "relaxed_force_constant_N_per_m": 346, "ligand's_intrinsic_charge_e": 0.09}], "centre's_charge_e": {"intrinsic": -0.09, "Bader": 0.09}, "centre's_intrinsic_spin_population": 1.02, "dipole_moment_D": 0.48, "highest_filled_level_eV": -6.99, "orbital_gap_eV": 2.6, "zero_point_energy_kJ_per_mol": 14.5, "entropy_at_298_K_J_per_mol_K": 205, "strongest_harmonic_infrared_bands_[cm⁻¹,km/mol]": [[2429, 10]], "atoms_Å": "Se 0.000 0.000 0.000; H -0.220 0.365 1.405"}}, {"species": "vinyl", "name": "vinyl radical", "formula": "C2H3", "smiles": "[CH]=C", "spin": "doublet", "⟨S²⟩_in_ωB97M-V": 0.762}], "run_times": ["search over shapes, conformers and spins, with the learned potential OrbMol-v2, 3 runs (2 to 7 atoms): 12 to 53 s each on 4 vCPUs (AMD EPYC, Intel Xeon).", "PBE0-D3(BJ) relaxations and vibrations, in the DFT code, 3 runs (2 to 7 atoms): 8 to 133 s each on 4 vCPUs (AMD EPYC).", "single points in four functionals, with PBE0's charges and bond orders, in the DFT code, 3 runs (2 to 7 atoms): 10 to 48 s each on 4 vCPUs (AMD EPYC).", "CCSD(T) in a triple-zeta basis, and MP2 in a quadruple-zeta one, in the DFT code (7 atoms): 20 s on 8 vCPUs (AMD EPYC).", "CCSD(T) in a triple-zeta basis, and MP2 in a quadruple-zeta one, in the DFT code, 2 runs (2 to 5 atoms): 4 to 8 s each on 4 vCPUs (AMD EPYC).", "PBE0-D3(BJ) single points of the two unrelaxed fragments, in the DFT code (2 atoms): 7 s on 4 vCPUs (AMD EPYC)."]}